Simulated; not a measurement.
{"series": "Guests making the same hops into vacancies of amorphous Ta₅₀N₃₂O₁₈, in which only the guest changes", "guest": "Cu", "host": "amorphous Ta₅₀N₃₂O₁₈", "what": "One Cu atom on a site of Ta, hopping into a vacancy of that site's element beside it. A real glass needn't diffuse by vacancies, which can close up, above all when it's warm.", "method": "Plane-wave PAW DFT in our DFT code, in neutral cells at the host's own lattice, with a Gaussian smearing of 0.1 eV and no vibrational terms. r²SCAN relaxed the atoms to about 0.025 eV/Å, and ran climbing-image elastic bands to 0.06, at the one k-point (¼, ¼, ¼) and without the program's default test that a top has only one unstable direction. Its energies are single points with a search for lower electronic states, on a shifted 2×2×2 mesh, with a smooth cutoff centred on 540 eV, and are extrapolated to no smearing. PBEsol and RPBE have the same structures, scaled to the host's volume in that functional, with no relaxation or search of their own, so a very low barrier can come out negative. They start from r²SCAN's state, or for a foreign guest from V to Ni afresh, with a moment on it.", "search": "The learned potential PET-MAD-S 1.6 tried 24 random vacancies, each with up to three of its nearest like atoms. 22 stayed open at both ends of a hop with a barrier, and each took its easiest such hop. r²SCAN ran 12 of them for the host's own atom, and these are among those that it confirmed. So they aren't a fair sample of all its sites, and probably favour that atom over a guest. A guest starts from that atom's band. The potential also relaxed three bowed paths for it, and r²SCAN ran the lowest that went another way, if that was about as low. Other neighbours' hops, and the vacancy's way back round the guest, weren't tried.", "definitions": "The substitution energy is that of exchanging a host atom for the guest, with both elements as reservoirs. It and the binding count from any lower state to which the host relaxed once its atom was put back (host_settled_by_eV). A vacancy's formation energy is against its own element too. The binding is positive where the guest makes the vacancy cheaper to form. The barrier is the path's top over its start. The activation over the host's own atom is the guest's barrier, less that atom's on the same hop and less the binding. An element's reference is its crystal, relaxed in each functional: face-centred cubic Cu; body-centred cubic Ta. A rate is (kT/h) exp(−barrier/kT), with that prefactor assumed, for a guest that is already at the start. It ignores the hop back, and so is no rate of diffusion. Neighbours lie within 0.45 Å of the sum of the two covalent radii. Charges and volumes are Bader's, and are null where the program warned of unstable basins at or beside the guest, and for Be, whose charges proved erratic. Moments are Hirshfeld's, and in a host that is otherwise no magnet a small one on the cell alone may be an artefact. atoms_near lists those within 3.6 Å of the guest, by their x, y and z from it in Å. band is at the one k-point, and gives each image's distance of the guest from its start in Å, and its energy in eV. Of the other bands, an unfinished one was usually stopped as too high, so its top is no saddle, and one to no well ends under 0.05 eV below its top. band's_warnings are the program's own codes. estimated_change_at_a_relaxed_volume_eV comes from the pressures and the bulk modulus, and isn't included in any value.", "lab_check": "This sort of host hasn't been checked. In metallic glasses, changes between guests in the main method's mean activation over the host's own atom missed those in measured activation energies of diffusion by 105% of their size.", "known_errors": "Sites differ, and one guest's barriers in one host scatter by a median 60% of their mean. A missed path leaves a barrier too high. Twice as many bowed paths from another seed moved 48 barriers by a mean of 0.000 eV (0.0% of their mean size). Going from the one k-point to the mesh moved 1309 barriers of voids and vacancies by a mean of 0.05 eV (5% of their mean size), and a 3×3×3 mesh then moved 16 voids' barriers by a mean of 0.02 eV (1% of their mean size). VASP's r²SCAN, on the same structures, differed from 23 barriers by a mean of 0.005 eV (0.5% of their mean size). The test of a top's order left 13 voids' barriers unchanged, 12 of them in metallic glasses. Three more, in trial cells of nitrides, gave no comparison, as the repeat found a lower start. No larger cell was tried.", "the_host": {"cells": "3 periodic cells with no surface, chosen from four or five for a low energy and no strong Bragg peak, though so small a cell can be partly ordered or demixed. Learned potentials quenched them from the melt (NEP89, under 1 GPa, at about 100 and 600 K/ps; PET-MAD-S 1.6 at about 300 K/ps), with springs to keep hot anions from pairing. The learned PET-MAD-S 1.6 annealed each briefly and kept whichever of 410 or more local disturbances, swaps of unlike atoms among them, lowered it, and r²SCAN relaxed it to about zero stress. Such a glass can still settle further, and a deposited film can be more porous, less pure or crystalline.", "atoms_in_a_cell": {"N": 36, "O": 20, "Ta": 56}, "in_r²SCAN_without_spin": {"density_g_cm3": 13.16, "one_cell's_rough_bulk_modulus_GPa": 230, "states_at_the_Fermi_level_per_eV_and_atom": 0.28, "mean_Bader_charges_e": {"N": -1.71, "O": -1.29, "Ta": 1.56}}}, "over_the_hops": {"on_Ta_sites": {"substitution_energy_eV": {"count": 4, "mean": {"r²SCAN": 0.99, "PBEsol": 1.14, "RPBE": 0.93}, "r²SCAN's_range": [0.4, 1.92], "r²SCAN's_standard_error": 0.33, "methods'_agreement_beyond_0.05_eV": {"on_each_member's_sign": {"agree": 4, "disagree": 0}, "on_each_pair's_order": {"agree": 6, "disagree": 0}}}, "binding_to_the_vacancy_eV": {"count": 2, "mean": {"r²SCAN": -0.06, "PBEsol": -0.07, "RPBE": -0.05}, "r²SCAN's_range": [-0.65, 0.52], "r²SCAN's_standard_error": 0.59, "methods'_agreement_beyond_0.05_eV": {"on_each_member's_sign": {"agree": 2, "disagree": 0}, "on_each_pair's_order": {"agree": 1, "disagree": 0}}}, "barrier_eV": {"count": 2, "mean": {"r²SCAN": 0.89, "PBEsol": 1.0, "RPBE": 0.84}, "r²SCAN's_range": [0.6, 1.17], "r²SCAN's_standard_error": 0.28, "methods'_agreement_beyond_0.05_eV": {"on_each_member's_sign": {"agree": 2, "disagree": 0}, "on_each_pair's_order": {"agree": 1, "disagree": 0}}}, "activation_over_the_host's_own_atom_eV": {"count": 2, "mean": {"r²SCAN": -0.96, "PBEsol": -0.91, "RPBE": -0.89}, "r²SCAN's_range": [-1.45, -0.48], "r²SCAN's_standard_error": 0.49, "methods'_agreement_beyond_0.05_eV": {"on_each_member's_sign": {"agree": 2, "disagree": 0}, "on_each_pair's_order": {"agree": 1, "disagree": 0}}}}}, "hops": [{"hop": 1, "cell": 1, "between_sites_of": "Ta", "barrier_eV": {"r²SCAN": 1.17, "PBEsol": 1.39, "RPBE": 0.95}, "end_over_start_eV": {"r²SCAN": 0.86, "PBEsol": 0.92, "RPBE": 0.95}, "substitution_energy_eV": {"r²SCAN": 1.92, "PBEsol": 2.0, "RPBE": 1.87}, "binding_to_the_vacancy_eV": {"r²SCAN": 0.52, "PBEsol": 0.4, "RPBE": 0.55}, "activation_over_the_host's_own_atom_eV": {"r²SCAN": -1.45, "PBEsol": -1.14, "RPBE": -1.4}, "barrier_of_the_host's_own_atom_eV": {"r²SCAN": 2.1, "PBEsol": 2.14, "RPBE": 1.8}, "vacancy's_formation_energy_with_no_guest_eV": {"r²SCAN": 0.29, "PBEsol": 0.33, "RPBE": -0.15}, "log10_of_the_hop's_rate_per_s": {"100 °C": {"r²SCAN": -2.9, "PBEsol": -5.9, "RPBE": 0.1, "spread": 6.0}, "400 °C": {"r²SCAN": 4.4, "PBEsol": 2.7, "RPBE": 6.0, "spread": 3.3}}, "in_r²SCAN": {"with_no_vacancy": {"distance_from_the_site_Å": 0.3, "neighbours": {"N": {"count": 4, "shortest_Å": 1.92, "mean_Å": 2.12}, "Ta": {"count": 10, "shortest_Å": 2.86, "mean_Å": 3.12}}, "charge_e": 0.57, "volume_Å³": 10.9, "moment_μB": 0.0}, "at_the_start": {"neighbours": {"N": {"count": 4, "shortest_Å": 1.91, "mean_Å": 2.11}, "Ta": {"count": 9, "shortest_Å": 2.76, "mean_Å": 3.12}}, "charge_e": 0.59, "volume_Å³": 11.3, "moment_μB": 0.0, "atoms_near": "N -0.95 1.56 -0.58; N 0.77 -0.84 1.81; N -1.01 -1.93 -0.13; N 1.72 -1.03 -0.97; Ta -1.49 -0.97 -2.11; N -0.04 1.74 2.35; Ta 1.20 0.17 -2.69; Ta -2.75 -1.04 0.52; Ta 1.96 1.02 2.10; Ta 0.59 -2.80 -1.24; Ta -0.28 3.09 0.67; O 1.32 2.07 -2.07; Ta 2.66 -1.68 0.75; O 1.90 2.61 0.49; Ta -0.24 -2.80 1.89; Ta -0.60 -0.01 3.35; N -3.17 0.15 -1.26; O 3.32 0.48 0.70; Ta -0.64 2.53 -2.41; Ta -2.91 2.03 -0.17; N -1.91 -1.58 2.56; N -3.17 0.75 1.48"}, "at_the_top": {"neighbours": {"N": {"count": 1, "shortest_Å": 2.17, "mean_Å": 2.17}, "O": {"count": 4, "shortest_Å": 1.98, "mean_Å": 2.09}, "Ta": {"count": 6, "shortest_Å": 2.64, "mean_Å": 3.14}}, "charge_e": 0.85, "volume_Å³": 10.6, "moment_μB": 0.0, "atoms_near": "O 0.93 -0.52 1.67; O -0.53 1.70 1.16; O 0.85 -0.82 -1.78; O -1.31 0.96 -1.39; N -0.67 -2.06 -0.07; O 1.39 2.03 -0.87; Ta -1.46 -1.07 -1.92; Ta -0.31 2.99 -0.47; Ta 0.09 -2.77 1.69; Ta -0.51 -0.22 3.21; N 2.24 -2.39 0.14; O 3.15 0.78 0.60; Ta 0.74 -2.89 -1.42; Ta 2.83 -0.88 1.53; N -3.42 0.41 0.29"}, "moving_most_across_the_top": "the guest", "at_the_end": {"neighbours": {"O": {"count": 4, "shortest_Å": 1.93, "mean_Å": 2.1}, "Ta": {"count": 5, "shortest_Å": 2.79, "mean_Å": 3.08}}, "charge_e": 0.84, "volume_Å³": 10.4, "moment_μB": 0.0}, "jump_Å": 3.73, "neighbours_left_behind": 12, "other_atoms_that_moved_over_1_Å": [], "band": [[0.0, 0.0], [0.2, 0.07], [0.2, 0.09], [0.3, 0.1], [1.1, 0.69], [1.9, 0.98], [2.8, 1.06], [3.5, 1.01], [3.7, 0.87], [3.7, 0.78], [3.7, 0.75]], "moved_with_spin": false, "rise_in_the_cell's_pressure_from_start_to_top_GPa": 1.69, "estimated_change_at_a_relaxed_volume_eV": {"barrier": 0.06}}}, {"hop": 2, "cell": 1, "between_sites_of": "Ta", "barrier_eV": {"r²SCAN": 0.6, "PBEsol": 0.61, "RPBE": 0.73}, "end_over_start_eV": {"r²SCAN": 0.11, "PBEsol": 0.16, "RPBE": 0.29}, "substitution_energy_eV": {"r²SCAN": 0.4, "PBEsol": 0.59, "RPBE": 0.3}, "binding_to_the_vacancy_eV": {"r²SCAN": -0.65, "PBEsol": -0.53, "RPBE": -0.65}, "activation_over_the_host's_own_atom_eV": {"r²SCAN": -0.48, "PBEsol": -0.67, "RPBE": -0.38}, "barrier_of_the_host's_own_atom_eV": {"r²SCAN": 1.73, "PBEsol": 1.81, "RPBE": 1.76}, "vacancy's_formation_energy_with_no_guest_eV": {"r²SCAN": 1.15, "PBEsol": 1.38, "RPBE": 0.66}, "log10_of_the_hop's_rate_per_s": {"100 °C": {"r²SCAN": 4.8, "PBEsol": 4.7, "RPBE": 3.0, "spread": 1.8}, "400 °C": {"r²SCAN": 8.6, "PBEsol": 8.6, "RPBE": 7.7, "spread": 0.9}}, "in_r²SCAN": {"with_no_vacancy": {"distance_from_the_site_Å": 0.4, "neighbours": {"N": {"count": 1, "shortest_Å": 2.13, "mean_Å": 2.13}, "Ta": {"count": 9, "shortest_Å": 2.68, "mean_Å": 2.89}}, "charge_e": -0.3, "volume_Å³": 14.2, "moment_μB": 0.0}, "at_the_start": {"neighbours": {"N": {"count": 2, "shortest_Å": 2.03, "mean_Å": 2.15}, "Ta": {"count": 10, "shortest_Å": 2.73, "mean_Å": 2.97}}, "charge_e": -0.15, "volume_Å³": 13.7, "moment_μB": 0.0, "atoms_near": "N 1.10 1.70 0.09; N -1.96 0.89 0.75; Ta 1.81 0.87 1.85; Ta -0.73 -2.71 -0.10; Ta 2.62 0.58 -0.99; Ta -0.78 0.07 -2.75; Ta -2.81 -0.91 0.06; Ta -1.44 0.10 2.59; Ta 2.18 -1.74 1.05; Ta 0.21 2.49 -1.62; N -0.41 -1.90 -2.28; N -1.70 -1.88 1.63; Ta 1.59 -1.81 -2.08; N -2.72 -0.26 -1.87; O 1.40 -3.02 -0.44; Ta -2.68 1.77 -1.18"}, "at_the_top": {"neighbours": {"N": {"count": 2, "shortest_Å": 1.81, "mean_Å": 1.84}, "Ta": {"count": 5, "shortest_Å": 2.6, "mean_Å": 2.96}}, "charge_e": 0.34, "volume_Å³": 14.6, "moment_μB": 0.0, "atoms_near": "N -1.78 -0.30 -0.11; N 1.61 0.50 -0.79; Ta 2.37 -0.40 1.01; Ta -1.62 -1.36 1.87; Ta 0.57 1.30 -2.45; N -1.03 2.41 -1.57; Ta -2.36 0.59 -2.05; N 0.86 3.14 0.56; N -1.24 -3.05 0.65; Ta -2.44 -2.15 -0.84; N -2.02 2.44 1.24; Ta -3.31 0.72 0.84"}, "moving_most_across_the_top": "the guest", "at_the_end": {"neighbours": {"N": {"count": 2, "shortest_Å": 1.99, "mean_Å": 2.12}, "Ta": {"count": 6, "shortest_Å": 2.55, "mean_Å": 2.86}}, "charge_e": -0.02, "volume_Å³": 14.1, "moment_μB": 0.0}, "jump_Å": 2.41, "neighbours_left_behind": 8, "other_atoms_that_moved_over_1_Å": [], "band": [[0.0, 0.0], [0.1, 0.06], [0.3, 0.15], [0.6, 0.3], [0.9, 0.51], [1.2, 0.62], [1.5, 0.65], [1.7, 0.59], [2.0, 0.39], [2.2, 0.19], [2.4, 0.13]], "moved_with_spin": false, "rise_in_the_cell's_pressure_from_start_to_top_GPa": 0.5, "estimated_change_at_a_relaxed_volume_eV": {"barrier": 0.02}}}, {"hop": 3, "cell": 2, "between_sites_of": "Ta", "no_barrier": "From both sites the guest relaxed to within 1 Å of one place, so it makes no hop between them.", "no_binding": "The guest's places with and without the vacancy are 1.5 Å apart, so the difference between two sites might count as binding.", "substitution_energy_eV": {"r²SCAN": 0.67, "PBEsol": 0.81, "RPBE": 0.54}, "barrier_of_the_host's_own_atom_eV": {"r²SCAN": 0.73, "PBEsol": 0.62, "RPBE": 0.75}, "vacancy's_formation_energy_with_no_guest_eV": {"r²SCAN": 0.76, "PBEsol": 0.92, "RPBE": 0.44}, "in_r²SCAN": {"with_no_vacancy": {"distance_from_the_site_Å": 0.3, "neighbours": {"N": {"count": 2, "shortest_Å": 1.95, "mean_Å": 2.08}, "Ta": {"count": 8, "shortest_Å": 2.52, "mean_Å": 2.84}}, "charge_e": -0.04, "volume_Å³": 12.0, "moment_μB": 0.0}, "at_the_start": {"neighbours": {"N": {"count": 2, "shortest_Å": 1.98, "mean_Å": 2.02}, "Ta": {"count": 6, "shortest_Å": 2.72, "mean_Å": 3.02}}, "charge_e": 0.31, "volume_Å³": 13.5, "moment_μB": 0.0, "atoms_near": "N 0.47 -0.26 1.90; N -1.24 -1.56 -0.49; N 2.32 -1.07 0.03; Ta -1.51 -0.64 -2.17; Ta 2.64 0.91 -0.20; Ta 0.36 1.63 -2.31; O -2.57 1.43 0.38; O 2.00 0.40 -2.18; N -1.05 2.85 -0.93; Ta 0.74 3.10 0.22; N -0.38 2.50 1.97; Ta 1.41 1.44 2.56; Ta 2.18 -1.44 1.99; O 0.80 -3.38 -0.22"}}}, {"hop": 4, "cell": 3, "between_sites_of": "Ta", "no_barrier": "The guest hardly rests at its start, as its path rises by under 0.05 eV, on the band or in the single points.", "no_binding": "The guest's places with and without the vacancy are 1.1 Å apart, so the difference between two sites might count as binding.", "substitution_energy_eV": {"r²SCAN": 0.96, "PBEsol": 1.15, "RPBE": 1.02}, "barrier_of_the_host's_own_atom_eV": {"r²SCAN": 1.41, "PBEsol": 1.34, "RPBE": 1.49}, "vacancy's_formation_energy_with_no_guest_eV": {"r²SCAN": -0.07, "PBEsol": 0.82, "RPBE": -0.15}, "in_r²SCAN": {"with_no_vacancy": {"distance_from_the_site_Å": 0.4, "neighbours": {"N": {"count": 2, "shortest_Å": 2.12, "mean_Å": 2.16}, "Ta": {"count": 8, "shortest_Å": 2.61, "mean_Å": 2.78}}, "charge_e": -0.35, "volume_Å³": 13.8, "moment_μB": 0.0}, "at_the_start": {"neighbours": {"N": {"count": 2, "shortest_Å": 1.92, "mean_Å": 1.94}, "O": {"count": 1, "shortest_Å": 2.41, "mean_Å": 2.41}, "Ta": {"count": 8, "shortest_Å": 2.72, "mean_Å": 3.05}}, "charge_e": 0.45, "volume_Å³": 12.0, "moment_μB": 0.0, "atoms_near": "N 1.70 0.88 0.06; N -1.93 -0.20 0.23; O 1.01 -2.18 0.25; Ta -1.58 0.31 2.20; Ta 1.35 1.31 1.99; N -0.15 -1.28 -2.43; Ta -2.20 -0.47 -1.82; O -1.17 -1.76 1.97; Ta 1.41 1.94 -1.67; N -0.06 2.89 -0.50; Ta -0.33 -2.86 -1.24; Ta 0.87 -2.04 2.34; N -0.37 1.59 -2.92; Ta -0.97 3.00 1.18; Ta -2.53 -2.23 0.43; N 0.18 0.33 3.40; Ta -3.32 1.38 0.13"}}}], "run_times": ["r²SCAN relaxations and elastic bands in our DFT code, for a hop into a vacancy, 8 runs (111 atoms): 27 to 63 s each on one H200.", "searches for lower electronic states, and single points in r²SCAN, PBEsol and RPBE, in our DFT code, 14 runs (111 to 112 atoms): 48 to 161 s each on one H200.", "a search for paths on the learned potential PET-MAD-S 1.6, 4 runs (111 atoms): 56 to 607 s each on 4 vCPUs (AMD EPYC, Intel Xeon).", "r²SCAN relaxations in our DFT code, of a guest on the host's site, 4 runs (112 atoms): 15 to 24 s each on one H200.", "r²SCAN relaxation of an element's crystal in our DFT code, 2 runs (1 atoms): 11 to 19 s each on 8 vCPUs (AMD EPYC).", "PBEsol relaxation of an element's crystal in our DFT code, 2 runs (1 atoms): 10 to 14 s each on 8 vCPUs (AMD EPYC).", "RPBE relaxation of an element's crystal in our DFT code, 2 runs (1 atoms): 9 to 14 s each on 8 vCPUs (AMD EPYC).", "searches for lower electronic states, and single points in r²SCAN, PBEsol and RPBE, in our DFT code (112 atoms): 52 s on one H100."]}